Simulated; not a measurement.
{"material": "amorphous SiO₂/largely crystalline HfO₂ with an oxide layer of 50% Pa and 50% Ta, at 3.6×10¹⁴ cations/cm²", "family": "thinner and thicker dipole layers between amorphous silica and largely crystalline hafnia", "design": {"dopant": "Ta", "codopant": "Pa", "share": 50, "cations": 4}, "added_cations_1e14_per_cm2": {"Pa": 1.81, "Ta": 1.81}, "method": "Learned potentials made this structure. NEP89 quenched the two films, and PET-MAD relaxed them, and then, with every mass set to 25 u, melted the middle of the stack at 5000 K, held it at 3200 K for 4.5 ps, cooled it to 1400 K in 9 ps and then to 100 K, and relaxed it. r²SCAN at 500 eV (PAW, Γ point, dipole correction) then relaxed it for up to 12 steps, towards 0.12 eV/Å. Atoms tagged 0 stayed where the potentials put them, and those tagged 2 moved as one body. The undoped stacks' and crystalline oxides' values were calculated beforehand in the DFT code, with the same PAW files. A threshold shift is the vacuum step of a blank, which is the same stack with a layer of HfO₂, less this stack's. The blank's layer has as many cations as this one. What HSE06 adds to the blank is taken from a blank with eight. No cell was tested for whether bonds still join the silica to the hafnia.", "check_against_measurements": "At this dose the method failed its check. With La, Al and Y, mean shifts from the blank were 0.165 V off, where predicting no shift gives 0.166, though the three came out in the measured order. From the stack with no layer, which wasn't the check's zero, they were 0.05 V off. The measured values were interpolated or scaled from other doses, and the other elements and quantities are unchecked at this one. No measured shift was compared for Pa. Measured with Ta alone, in other stacks: about +0.1 V from a cap of unknown dose (Sato et al., VLSI Symposium 2008).", "limits": "There is no silicon channel, gate metal or fixed charge, and the layer was put at the interface by hand. The potentials have no explicit long-range electrostatics. PET-MAD's energies favour large dipoles more than r²SCAN's do, so it probably exaggerates differences between layers. The slab's free faces can set its gap. The melt's height is fixed by an assumed volume for each oxide, which the added thickness mostly repeats.", "note": "This is one small glass. Its step scatters from glass to glass by 0.6 to 1.2 V, depending on the layer, so only the mean of many is a prediction. A state's shares are as the DFT code divides it among the atoms, and another division would give other shares.", "zero_of_the_shifts": "The blank only adds HfO₂ to HfO₂, which should shift nothing, yet its vacuum step lies 0.21 ± 0.05 V from that of the stack with no layer, for an unknown cause. So the zero of these shifts is unsure by about that much, and those from the blank were mostly more negative than the measured ones.", "threshold_shift_of_all_cells_V": {"mean": -0.216, "standard_error": 0.064, "cells": 125, "mean_from_the_stack_with_no_layer": -0.003}, "r2SCAN": {"vacuum_step_hafnia_less_silica_eV": -0.773, "slab_gap_eV": 3.019, "highest_filled_state_shares": {"O": 0.95, "Si": 0.0, "Hf": 0.05, "Pa": 0.0, "Ta": 0.0}, "lowest_empty_state_shares": {"O": 0.17, "Si": 0.0, "Hf": 0.07, "Pa": 0.75, "Ta": 0.0}, "threshold_shift_V": -1.069, "largest_force_left_eV_per_angstrom": 0.085, "dopants": {"Pa": {"effective_coordination_number": 6.29, "oxygen_bond_angstrom": 2.224, "share_of_its_oxygens_on_Si": 0.14, "share_of_its_oxygens_on_Hf": 0.93}, "Ta": {"effective_coordination_number": 4.12, "oxygen_bond_angstrom": 1.869, "share_of_its_oxygens_on_Si": 0.12, "share_of_its_oxygens_on_Hf": 0.75}}, "Si_O_Si_bridges": 44, "oxygens_on_one_Si": 8, "O_O_bonds": 0}, "structure_from_the_learned_potentials": {"cell_angstrom": [10.5, 10.5, 28.0], "elements": "O Si O Si O O O Si Si Si Si O O O O O O O Si O O O O O O O O Si Si O O O Si Si Si Si O O O O O Si O Si Si O O Si O O O Si Si Si O O Si O O O O O O O O O O Si Si O O Si O O O Hf Hf O O O O Hf Hf O O Hf O O O Hf Hf O Hf O O O O O O Hf Hf Hf O Hf Hf O O O O O O O O O Hf Hf Hf O O O O Hf Hf O O O Hf O O Hf O Hf Hf O Hf O O O O Hf O O O O O Pa O Ta O O O O O Pa O O Ta O", "tags": "00011100100010000111001100100010110000110000111000011111110011111011111012211122112222122111112111222211121111111112222122222211112121212212222211111111111111", "positions_angstrom": [[5.39, 8.342, 5.701], [2.246, 3.444, 5.785], [2.34, 6.485, 7.769], [2.12, 8.732, 11.415], [9.082, 5.18, 10.523], [5.991, 8.552, 12.905], [1.194, 2.421, 5.067], [0.856, 8.887, 6.283], [7.819, 4.269, 10.006], [4.861, 2.137, 6.399], [2.404, 6.354, 6.14], [0.125, 1.775, 7.392], [8.763, 0.164, 10.593], [1.341, 10.381, 5.846], [5.27, 7.155, 8.017], [6.27, 3.005, 6.411], [5.158, 4.375, 8.26], [3.992, 4.334, 12.2], [2.411, 1.112, 10.779], [4.882, 6.549, 11.69], [3.773, 2.955, 5.492], [7.704, 4.504, 8.295], [4.108, 5.349, 18.064], [1.336, 5.139, 14.115], [3.962, 6.274, 5.771], [1.108, 8.76, 7.881], [2.455, 8.098, 9.958], [6.443, 4.4, 7.264], [5.823, 9.786, 6.315], [7.312, 9.922, 5.726], [6.595, 0.614, 9.475], [1.628, 7.661, 5.545], [5.465, 5.125, 12.098], [5.565, 1.177, 10.592], [0.986, 2.712, 8.372], [5.941, 8.342, 8.872], [6.418, 5.698, 6.272], [5.719, 9.681, 7.943], [1.644, 10.282, 11.299], [0.989, 7.765, 12.052], [4.353, 1.982, 7.951], [0.433, 1.247, 5.889], [5.031, 0.62, 5.841], [8.786, 10.09, 6.278], [8.146, 1.444, 11.457], [5.19, 8.618, 10.272], [3.472, 8.661, 12.29], [1.553, 7.498, 8.782], [9.752, 8.802, 6.016], [9.444, 0.815, 5.427], [1.853, 4.984, 5.45], [2.672, 3.915, 11.341], [0.118, 5.136, 10.055], [4.929, 8.138, 11.791], [9.004, 1.678, 12.774], [2.279, 2.403, 11.779], [7.342, 0.295, 18.057], [3.087, 3.912, 9.755], [0.121, 3.906, 9.02], [8.699, 10.322, 7.894], [7.517, 8.532, 9.281], [6.584, 4.794, 10.96], [6.112, 5.119, 13.626], [0.382, 6.587, 9.418], [1.69, 1.649, 9.415], [2.088, 3.343, 7.384], [1.254, 4.889, 11.303], [7.918, 10.15, 9.298], [4.376, 3.228, 9.014], [5.305, 2.724, 10.221], [4.639, 6.929, 15.565], [5.295, 6.881, 6.415], [3.097, 4.627, 15.705], [7.812, 0.589, 22.929], [7.484, 9.339, 21.115], [3.95, 2.626, 18.56], [1.189, 3.942, 15.921], [9.102, 3.627, 18.887], [10.253, 0.594, 22.878], [4.956, 9.345, 20.919], [0.607, 2.632, 14.573], [5.581, 1.214, 15.59], [1.122, 4.089, 21.404], [2.562, 4.088, 22.931], [5.003, 7.593, 22.877], [8.958, 5.839, 22.504], [4.871, 2.79, 16.854], [7.812, 4.089, 22.933], [2.235, 2.339, 21.116], [0.261, 2.425, 18.702], [5.972, 5.771, 18.649], [7.221, 1.615, 17.086], [7.991, 5.442, 14.846], [3.564, 8.222, 17.929], [2.562, 0.588, 22.93], [8.176, 2.741, 10.427], [7.986, 5.743, 18.297], [3.92, 0.725, 18.568], [7.484, 2.34, 21.117], [3.707, 5.838, 22.505], [3.708, 9.337, 22.504], [6.372, 4.09, 21.405], [9.926, 2.474, 16.845], [8.01, 3.574, 17.26], [4.858, 9.409, 18.804], [2.234, 9.339, 21.116], [0.77, 9.312, 16.878], [6.041, 7.681, 19.297], [4.003, 0.654, 10.682], [6.526, 4.966, 16.436], [9.263, 8.001, 17.628], [6.142, 3.892, 19.207], [9.437, 10.313, 15.211], [5.073, 2.572, 14.314], [3.14, 6.572, 16.927], [1.121, 0.589, 21.405], [8.958, 2.339, 22.506], [10.253, 4.094, 22.874], [10.207, 2.346, 20.92], [6.914, 10.495, 14.757], [7.813, 7.589, 22.93], [1.122, 7.589, 21.402], [8.958, 9.339, 22.505], [2.562, 7.587, 22.928], [10.206, 9.348, 20.918], [10.206, 5.848, 20.919], [4.941, 4.259, 15.278], [8.875, 0.045, 18.408], [6.392, 0.464, 19.342], [10.496, 9.369, 18.76], [2.234, 5.838, 21.116], [9.366, 1.798, 14.715], [6.372, 7.589, 21.404], [7.98, 3.264, 15.076], [6.371, 0.588, 21.404], [0.281, 7.58, 14.683], [7.485, 5.838, 21.118], [10.253, 7.594, 22.875], [0.972, 4.233, 19.331], [3.707, 2.338, 22.506], [4.957, 2.345, 20.922], [5.002, 4.093, 22.877], [5.003, 0.59, 22.876], [4.956, 5.848, 20.92], [6.384, 9.646, 17.31], [5.955, 8.655, 15.057], [6.557, 1.159, 11.886], [0.396, 6.39, 13.258], [0.951, 0.594, 19.28], [4.457, 10.109, 15.404], [0.789, 7.563, 19.294], [7.957, 7.476, 15.23], [2.078, 2.826, 17.59], [10.057, 5.844, 18.562], [9.164, 5.742, 13.238], [1.22, 5.847, 17.036], [9.822, 8.66, 15.911], [9.416, 4.991, 16.248]]}, "structure_after_r2SCAN": {"cell_angstrom": [10.5, 10.5, 28.0], "elements": "O Si O Si O O O Si Si Si Si O O O O O O O Si O O O O O O O O Si Si O O O Si Si Si Si O O O O O Si O Si Si O O Si O O O Si Si Si O O Si O O O O O O O O O O Si Si O O Si O O O Hf Hf O O O O Hf Hf O O Hf O O O Hf Hf O Hf O O O O O O Hf Hf Hf O Hf Hf O O O O O O O O O Hf Hf Hf O O O O Hf Hf O O O Hf O O Hf O Hf Hf O Hf O O O O Hf O O O O O Pa O Ta O O O O O Pa O O Ta O", "tags": "00011100100010000111001100100010110000110000111000011111110011111011111012211122112222122111112111222211121111111112222122222211112121212212222211111111111111", "positions_angstrom": [[5.39, 8.342, 5.701], [2.246, 3.444, 5.785], [2.34, 6.485, 7.769], [2.109, 8.755, 11.394], [9.083, 5.187, 10.51], [5.962, 8.537, 12.878], [1.194, 2.421, 5.067], [0.856, 8.887, 6.283], [7.821, 4.272, 10.001], [4.861, 2.137, 6.399], [2.404, 6.354, 6.14], [0.125, 1.775, 7.392], [8.752, 0.169, 10.597], [1.341, 10.381, 5.846], [5.27, 7.155, 8.017], [6.27, 3.005, 6.411], [5.158, 4.375, 8.26], [3.969, 4.385, 12.179], [2.418, 1.129, 10.773], [4.872, 6.562, 11.565], [3.773, 2.955, 5.492], [7.704, 4.504, 8.295], [4.041, 5.453, 17.968], [1.201, 5.263, 14.102], [3.962, 6.274, 5.771], [1.108, 8.76, 7.881], [2.459, 8.11, 9.946], [6.443, 4.4, 7.264], [5.823, 9.786, 6.315], [7.312, 9.922, 5.726], [6.596, 0.633, 9.451], [1.628, 7.661, 5.545], [5.448, 5.159, 12.051], [5.563, 1.187, 10.573], [0.986, 2.712, 8.372], [5.941, 8.342, 8.872], [6.418, 5.698, 6.272], [5.719, 9.681, 7.943], [1.646, 10.305, 11.291], [0.951, 7.813, 11.998], [4.353, 1.982, 7.951], [0.433, 1.247, 5.889], [5.031, 0.62, 5.841], [8.786, 10.09, 6.278], [8.138, 1.455, 11.454], [5.175, 8.67, 10.25], [3.456, 8.657, 12.273], [1.553, 7.498, 8.782], [9.752, 8.802, 6.016], [9.444, 0.815, 5.427], [1.853, 4.984, 5.45], [2.662, 3.937, 11.322], [0.118, 5.141, 10.043], [4.909, 8.144, 11.749], [8.975, 1.709, 12.778], [2.292, 2.422, 11.767], [7.349, 0.369, 17.946], [3.082, 3.915, 9.738], [0.121, 3.906, 9.02], [8.699, 10.322, 7.894], [7.512, 8.538, 9.286], [6.582, 4.799, 10.939], [6.077, 5.205, 13.579], [0.374, 6.59, 9.4], [1.695, 1.657, 9.408], [2.088, 3.343, 7.384], [1.251, 4.9, 11.275], [7.914, 10.158, 9.298], [4.372, 3.23, 9.01], [5.298, 2.736, 10.22], [4.537, 7.016, 15.466], [5.295, 6.881, 6.415], [3.032, 4.728, 15.612], [7.795, 0.681, 22.837], [7.467, 9.431, 21.023], [3.971, 2.761, 18.513], [1.154, 4.022, 15.873], [9.072, 3.71, 18.82], [10.236, 0.686, 22.786], [4.939, 9.438, 20.827], [0.577, 2.721, 14.513], [5.475, 1.324, 15.555], [1.105, 4.181, 21.312], [2.544, 4.18, 22.838], [4.986, 7.686, 22.785], [8.941, 5.932, 22.412], [4.862, 2.949, 16.787], [7.795, 4.181, 22.841], [2.218, 2.431, 21.024], [0.247, 2.508, 18.618], [5.907, 5.878, 18.57], [7.193, 1.695, 16.99], [7.928, 5.547, 14.824], [3.572, 8.315, 17.848], [2.545, 0.68, 22.838], [8.174, 2.747, 10.419], [7.916, 5.797, 18.278], [4.004, 0.859, 18.445], [7.467, 2.433, 21.025], [3.69, 5.931, 22.413], [3.691, 9.43, 22.412], [6.355, 4.183, 21.313], [9.905, 2.605, 16.772], [7.928, 3.691, 17.233], [4.867, 9.5, 18.717], [2.217, 9.431, 21.024], [0.712, 9.338, 16.765], [6.032, 7.782, 19.203], [4.003, 0.664, 10.663], [6.464, 5.108, 16.382], [9.232, 8.045, 17.622], [6.057, 3.962, 19.085], [9.29, 10.421, 15.234], [5.008, 2.675, 14.263], [3.062, 6.683, 16.852], [1.104, 0.682, 21.313], [8.941, 2.432, 22.414], [10.236, 4.187, 22.782], [10.19, 2.438, 20.828], [6.751, 10.58, 14.668], [7.796, 7.681, 22.838], [1.105, 7.682, 21.31], [8.94, 9.431, 22.413], [2.545, 7.68, 22.836], [10.189, 9.441, 20.826], [10.189, 5.94, 20.827], [4.881, 4.376, 15.221], [8.894, 0.13, 18.265], [6.435, 0.523, 19.254], [10.518, 9.453, 18.663], [2.217, 5.93, 21.024], [9.334, 1.911, 14.719], [6.355, 7.682, 21.312], [7.948, 3.393, 15.037], [6.354, 0.681, 21.312], [0.119, 7.72, 14.59], [7.468, 5.931, 21.026], [10.236, 7.686, 22.783], [0.929, 4.333, 19.243], [3.69, 2.43, 22.414], [4.94, 2.437, 20.83], [4.985, 4.186, 22.785], [4.986, 0.683, 22.784], [4.939, 5.94, 20.828], [6.4, 9.706, 17.214], [5.85, 8.762, 15.013], [6.549, 1.165, 11.864], [0.276, 6.489, 13.209], [0.948, 0.679, 19.186], [4.371, 10.202, 15.415], [0.787, 7.651, 19.214], [7.862, 7.605, 15.231], [2.069, 2.92, 17.54], [10.007, 5.938, 18.512], [9.047, 5.847, 13.187], [1.154, 5.923, 16.985], [9.671, 8.742, 15.868], [9.32, 5.129, 16.253]]}, "run_times": ["melt and quench of 2 cells with the learned potential PET-MAD, 64 runs (158 atoms): 1,996 to 6,061 s each on 4 vCPUs (AMD EPYC, Intel Xeon).", "r²SCAN relaxation, 128 runs (158 atoms): 222 to 3,724 s each on 16 vCPUs (AMD EPYC, Intel Xeon).", "HSE06 single point, 4 runs (158 atoms): 370 to 707 s each on 16 vCPUs (AMD EPYC, Intel Xeon)."]}